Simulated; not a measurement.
{"formula": "Gd2Cl3", "space_group": "C2/m", "property": "dielectric response", "method": {"name": "r²SCAN+rVV10 finite displacements for the vibrations and the Born charges, by forces and Berry phases, and HSE06 perturbation theory for the electronic permittivity, at 0 K, in its magnetic order", "program": "dft", "known_error": "In our tests of this method on magnetic insulators in which HSE06 gave a value, most of them with a U, the electronic permittivity was typically 5% from the measured one (12 crystals, whose mean errors reached 10%), and the static one typically 7% (15, many measured at room temperature, whose mean errors reached 21%)."}, "notes": ["Perturbation theory here doesn't take r²SCAN with spin, so the electronic permittivity is HSE06's, on the same structure.", "The indices and the reflectance, at normal incidence, hold well below the gap and above the vibrations, and the polarisability is by Clausius and Mossotti's relation. A single permittivity is a mean over directions, and the single index and the reflectance follow from the mean electronic permittivity. The principal indices are listed lowest first, and the birefringence is their spread.", "Tensors have x along a and y in the plane of a and b, and a Born tensor is that of the atom at its site's listed position, with a row for each direction of the field. An element's sites are numbered in the structure's order.", "The listed frequencies are harmonic, at Γ and transverse, with each degenerate set given once. Stability away from Γ wasn't calculated.", "The remaining notes are on the crystal's structure and ground state.", "r²SCAN+rVV10 can choose the wrong magnetic order, or give one to a crystal that really has none."], "caution": "Some of these results are doubtful; see the notes after them.", "values": {"static_permittivity": 9.7, "electronic_permittivity": 6.43, "ionic_permittivity": 3.28, "refractive_index": 2.54, "principal_refractive_indices": [2.224, 2.491, 2.852], "birefringence": 0.628, "reflectance_below_the_gap": 0.189, "electronic_polarisability_Å3_per_formula_unit": 20.4, "static_permittivity_tensor": [[8.29, 0, 1.68], [0, 11.0, 0], [1.68, 0, 9.79]], "electronic_permittivity_tensor": [[5.26, 0, 0.55], [0, 8.13, 0], [0.55, 0, 5.89]], "born_charges_e": [{"site": "Gd1", "mean": 1.54, "tensor": [[2.01, 0, -0.28], [0, 2.04, 0], [-0.18, 0, 0.57]]}, {"site": "Gd2", "mean": 2.4, "tensor": [[1.97, 0, 0.5], [0, 1.79, 0], [0.98, 0, 3.43]]}, {"site": "Cl1", "mean": -1.57, "tensor": [[-0.78, 0, -0.53], [0, -1.43, 0], [-0.71, 0, -2.5]]}, {"site": "Cl2", "mean": -1.26, "tensor": [[-2.16, 0, 0.24], [0, -1.07, 0], [-0.1, 0, -0.55]]}, {"site": "Cl3", "mean": -1.11, "tensor": [[-1.05, 0, 0.08], [0, -1.34, 0], [0.02, 0, -0.95]]}], "infrared_active_frequencies_cm-1": [74, 84, 99, 136, 164, 167, 174, 183, 192, 215, 220, 233], "permittivity_that_each_adds": [0.01, 0.28, 0.3, 0.57, 0.48, 0.07, 0.3, 0.31, 0.39, 0.29, 0.27, 0.01], "other_optical_frequencies_cm-1": [67, 69, 72, 81, 94, 116, 154, 168, 176, 186, 197, 209, 219, 231, 244], "highest_polar_longitudinal_frequency_cm-1": 244}, "structure": {"cell": {"a": 15.287, "b": 3.882, "c": 10.135, "beta": 117.94}, "sites": [["Gd", "4i", 0.0939, 0, 0.4517], ["Gd", "4i", 0.3624, 0, 0.2073], ["Cl", "4i", 0.1578, 0, 0.0086], ["Cl", "4i", 0.266, 0, 0.3787], ["Cl", "4i", 0.4519, 0, 0.7671]], "relaxed_in": "r²SCAN+rVV10", "starting_structure": "a measured one from the Crystallography Open Database"}, "ground_state": {"method": "r²SCAN+rVV10", "program": "dft", "energy_above_hull_meV_per_atom": 0, "magnetic_order": "antiferromagnetic"}, "notes_on_the_results": {"notes": ["Of the 3.28 that the ions add to the mean permittivity, 0.57 comes from the vibration at 136 cm⁻¹ (kinetic energy 81% Cl and 19% Gd), 0.48 from that at 164 cm⁻¹ (84% Cl and 16% Gd) and 0.39 from that at 192 cm⁻¹ (86% Cl and 14% Gd). The lowest vibration that adds 0.1 or more is at 84 cm⁻¹ (80% Gd and 20% Cl), and adds 0.28. The polar vibrations' mean frequency, weighted by what each adds and taken over inverse squares, is 142 cm⁻¹.", "The lowest optical vibration's kinetic energy is 80% Gd and 20% Cl, and the highest one's 90% Cl and 10% Gd.", "Where the gap without exact exchange is narrow or closed, as it is here, HSE06's electronic permittivity can be far off.", "The structure's symmetry forbids piezoelectricity.", "A comparison in PBEsol, without dispersion forces, on the crystal relaxed again, gave no result. In PBEsol the least direct gap is only 0.20 eV, under our limit of 0.3 eV, below which the response to a field may not be converged. That relaxation, and any run in PBEsol with phonons or Berry phases, count in this record's times, but not in its values.", "The remaining notes are on the crystal's structure and ground state.", "At its size, the gap in r²SCAN+rVV10 is typically 20 to 40% too narrow, by our tests, and can be under half the real one."]}, "run_times": {"this_property": ["r²SCAN+rVV10 finite-difference Γ-point phonons with their ground state (10 atoms, 144 k-points, spin-polarised): 11 min on 16 vCPUs (AMD EPYC).", "r²SCAN+rVV10 single point with Berry-phase polarisation, 21 runs (10 atoms, 10×10×10 k-mesh, spin-polarised): 98 s to 4.5 min each on 16 vCPUs (AMD EPYC), summing to 56 min.", "HSE06 single point (10 atoms, 36 k-points, spin-polarised): 61 s on 16 vCPUs (AMD EPYC).", "HSE06 DFPT permittivity and Born charges with their ground state (10 atoms, 36 k-points, further k-points of its own for the field's response, spin-polarised): 6.9 min on 32 vCPUs (AMD EPYC).", "PBEsol single point, 2 runs (10 atoms, spin-polarised): 15 s (36 k-points) and 42 s (160 k-points) on 4 vCPUs (AMD EPYC).", "PBEsol relaxation (10 atoms, 81 k-points, spin-polarised, 6 steps): 17 s on 16 vCPUs (AMD EPYC).", "PBEsol single point with band energies, 3 runs (10 atoms, 160 k-points, spin-polarised): from 19 s (bands at 30 k-points) to 37 s (bands at 141 k-points) on 16 vCPUs (AMD EPYC), summing to 76 s.", "Together these used 22 vCPU-hours."]}}